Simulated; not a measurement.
{"material": "amorphous As₁₉S₄₄Se₃₇", "nominal_atomic_percent": {"As": 19.0, "S": 44.0, "Se": 37.0}, "how_its_cells_were_made": "A learned potential (a NEP) cooled 6 melts of about 100 atoms (starting temperature 1200 K) at 0.7 K/ps, under 0.3 GPa, and another, PET-MAD, annealed them. VASP, in r²SCAN+rVV10 without spin, then relaxed each glass's atoms and volume at 0 K. The melts were cooled under a load, which was chosen to bring six trial glasses near their measured densities. So fast a quench leaves more disorder than a real glass has, and the composition may really crystallise or unmix.", "cell": "Number 4 of 6. One cell's values scatter about the glass's.", "atoms_in_the_cell": {"As": 20, "S": 45, "Se": 38}, "structure": {"method": "A learned potential's quench, last relaxed in r²SCAN+rVV10 by our DFT code.", "cubic_cell_side_angstrom": 14.448, "positions_angstrom": {"As": [[7.81, 3.02, 0.35], [4.31, 2.63, 3.55], [4.28, 14.16, 12.66], [14.24, 7.79, 10.13], [6.35, 8.83, 7.14], [6.75, 1.57, 6.66], [9.34, 12.19, 1.49], [4.97, 2.87, 10.37], [14.1, 1.87, 0.82], [13.93, 12.82, 7.51], [12.53, 1.51, 5.39], [9.35, 9.28, 10.28], [6.44, 7.54, 10.4], [2.83, 12.38, 4.8], [8.79, 14.06, 13.13], [14.22, 8.92, 2.28], [13.28, 11.96, 0.51], [6.1, 10.53, 2.65], [7.42, 4.74, 11.54], [1.32, 9.86, 7.75]], "S": [[7.22, 9.56, 11.03], [13.55, 0.4, 10.78], [0.19, 7.9, 7.9], [7.56, 11.68, 6.0], [9.94, 3.66, 0.89], [7.98, 2.78, 12.54], [7.1, 3.38, 5.34], [0.06, 13.47, 13.82], [1.09, 2.56, 3.64], [2.82, 2.48, 10.99], [11.65, 1.09, 10.88], [4.71, 4.0, 8.41], [1.65, 13.31, 8.07], [6.64, 2.47, 3.57], [7.29, 12.6, 12.23], [7.89, 6.12, 13.24], [12.44, 9.68, 3.41], [8.28, 10.08, 7.05], [4.4, 2.04, 1.3], [7.84, 2.32, 8.5], [12.8, 2.84, 13.68], [1.29, 5.63, 5.24], [2.71, 11.35, 10.97], [5.98, 13.78, 11.17], [11.91, 6.7, 0.9], [0.01, 3.64, 2.18], [4.96, 12.61, 2.45], [9.93, 7.15, 1.05], [4.78, 13.52, 4.26], [10.63, 8.89, 12.11], [3.77, 6.6, 0.05], [3.95, 11.05, 6.22], [6.7, 7.79, 5.12], [2.99, 3.16, 0.28], [7.26, 7.15, 8.29], [7.91, 11.27, 4.04], [5.41, 8.55, 3.77], [5.15, 4.68, 11.73], [13.37, 11.39, 9.22], [12.58, 13.35, 2.24], [2.1, 14.1, 6.24], [10.78, 2.93, 5.16], [11.27, 13.99, 5.71], [1.61, 1.9, 13.98], [9.97, 1.83, 3.63]], "Se": [[4.14, 8.22, 9.99], [6.83, 5.21, 0.5], [9.3, 0.09, 4.83], [2.84, 0.29, 10.82], [4.43, 2.1, 7.33], [10.84, 0.34, 8.85], [3.54, 11.88, 12.95], [4.1, 4.98, 3.08], [4.27, 10.55, 9.65], [12.12, 6.76, 9.6], [1.6, 7.09, 14.19], [0.07, 11.02, 6.01], [13.08, 2.16, 7.65], [8.15, 14.26, 1.05], [12.64, 8.48, 5.29], [10.24, 12.2, 13.66], [9.78, 6.19, 4.52], [8.54, 0.34, 9.26], [9.37, 7.94, 3.04], [0.75, 5.46, 12.76], [7.72, 10.48, 0.85], [1.31, 5.93, 10.53], [2.91, 9.1, 6.08], [1.43, 0.52, 2.89], [11.07, 6.75, 11.68], [11.38, 10.95, 8.33], [13.04, 8.46, 0.2], [0.95, 4.94, 7.3], [14.18, 13.46, 3.69], [4.11, 9.94, 1.2], [9.88, 11.63, 10.01], [13.81, 12.86, 11.77], [4.78, 8.46, 13.97], [12.16, 6.29, 4.68], [11.0, 1.87, 0.12], [0.93, 2.6, 7.38], [0.8, 10.9, 1.37], [3.54, 5.76, 5.18]]}}, "density": {"method": "The volume that VASP's r²SCAN+rVV10 gave after the learned potential's quench.", "known_error": "It was about 4% under the measured density in 32 chalcogenide glasses and films.", "g_per_cm3": 3.27}, "thermal_conductivity": {"method": "Calculated by the harmonic theory of Allen and Feldman, in r²SCAN+rVV10 without spin, by our plane-wave PAW DFT code. That relaxed the cell's atoms again at its volume, to 0.003 eV/Å, and found its force constants by perturbation theory, at 300 eV and Γ. They were interpolated to 4×4×4 wavevectors, with the long-ranged forces of the Born charges. A mode's diffusivity sums its couplings to the others by the heat flux, and we gave that sum's delta function a Gaussian's standard deviation of 0.46 meV, which is four spacings of the lower half of the modes. The modes have Bose–Einstein statistics, and the structure is frozen at every temperature. Anharmonicity, the long free paths of sound waves, any electrons' heat and a film's interfaces are left out.", "known_error": "It usually reads low, and it failed its check on changes. For about 35 chalcogenide glasses and films at room temperature, it gave a median of about 0.75 of the measured value, and 0.6 to 1.15 for eight in ten. Most bulk selenides read about 0.7, as did Ge₂Sb₂Te₅, the best-measured film, while one laboratory's films and two Te-rich glasses mostly read high. It followed the changes among bulk Ge–Ga–Se glasses, but among like tellurides it did worse than assuming none. Other temperatures are unchecked, and many such glasses soften or crystallise below 600 K.", "cautions": ["Some of these results are doubtful; see the notes after them."], "at_300_k_w_per_m_k": 0.134, "along_x_y_and_z_at_300_k_w_per_m_k": [0.149, 0.109, 0.144], "by_temperature_w_per_m_k": {"100 K": 0.122, "150 K": 0.129, "200 K": 0.132, "250 K": 0.133, "300 K": 0.134, "400 K": 0.135, "500 K": 0.136, "600 K": 0.136}, "notes_on_the_results": {"cautions": ["In this cell, some interpolated modes away from Γ are imaginary, and are left out."]}}, "dielectric_response": {"method": "Perturbation theory in r²SCAN+rVV10 by our DFT code, on one shifted k-point, with the ions' part from the harmonic modes at Γ. One soft mode can dominate that part in a cell.", "known_error": "These weren't checked against measurements, and defect levels in a quenched cell's gap can inflate them. In 99 chalcogenide cells the electronic constant was a median 6% above that of a method in VASP, and the static one 9%.", "electronic_dielectric_constant": 6.0, "static_dielectric_constant": 7.24, "mean_born_charges_e": {"As": 1.72, "S": -0.62, "Se": -0.17}}, "run_times": ["r²SCAN+rVV10 relaxation, perturbation theory with a field and Allen–Feldman sums in our DFT code (103 atoms): 893 s on 16 vCPUs (AMD EPYC)."]}